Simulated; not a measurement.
{"formula": "Fe2Pd6Ge", "space_group": "Fmmm", "property": "magnetic ground state among collinear orders", "method": {"name": "r²SCAN", "program": "dft", "known_error": "On metals of V to Ni other than oxides and halides in our tests, it told rightly whether a magnet has a net moment or is an antiferromagnet in 82 of 96, made strong magnets' net moments 14% too large on average, and gave moments to 13 of 22 that have no magnetic order. Its competing phases and elements may have used any of our builds. Put on one zero, their energies agreed within 0.13 meV per atom in nine of ten, but about one magnetic run in fifty ended in another state."}, "notes": ["The moments are spins alone, and a site's is that within a sphere whose radius is about 0.4 of its atom's shortest bond.", "A label such as Pd1 counts that element's sites, in the structure's order.", "Moments that are too large can reverse the polarisation's sign, as they do in iron.", "r²SCAN puts the magnetic metals Cr, Fe and Co too low in energy beside many of their compounds, so one that has been made can seem unstable, most of all where that element is among its competing phases.", "In our tests r²SCAN made most magnetic metals' net moments too large, a few by over half. A weak moment can be several times too large, and even a large one may not be real."], "caution": "Some of these results are doubtful; see the notes after them.", "structure": {"cell": {"a": 4.238, "b": 9.666, "c": 12.71}, "sites": [["Fe", "8i", 0, 0, 0.3311], ["Pd", "8h", 0, 0.3499, 0], ["Pd", "16m", 0, 0.1526, 0.166], ["Ge", "4a", 0, 0, 0]], "relaxed_in": "r²SCAN", "starting_structure": "a calculated one from the Alexandria database"}, "values": {"magnetic_order": "ferromagnetic", "kind_of_order_is_decided_in_this_method": true, "net_moment_μB_per_formula_unit": 7.8, "magnetisation_T": 0.7, "site_moments_μB": {"Fe": 3.43, "Pd1": 0.12, "Pd2": 0.22}, "spin_polarisation_at_fermi_level_percent": -33, "list_of_orders": [{"order": "parallel spins", "energy_meV_per_magnetic_atom": 0}, {"order": "spins opposed in none of the Fe–Fe pairs at 2.87 Å, none at 4.31 Å and all at 5.32 Å", "energy_meV_per_magnetic_atom": 1.7}, {"order": "spins opposed in none of the Fe–Fe pairs at 2.87 Å, all at 4.31 Å and none at 5.32 Å", "energy_meV_per_magnetic_atom": 8.8}, {"order": "spins opposed in all of the Fe–Fe pairs at 2.87 Å, none at 4.31 Å and all at 5.32 Å", "energy_meV_per_magnetic_atom": 19.0}]}, "ground_state": {"method": "r²SCAN", "program": "dft", "energy_above_hull_meV_per_atom": 40}, "notes_on_the_results": {"notes": ["By their coarse meshes of k-points, the list's energies can be several meV off.", "The polarisation is averaged over about 0.1 eV, and is negative since it favours the minority spin.", "The crystal's relaxation moved far from the starting structure.", "This is the lowest state found from 23 collinear starts. The list's distances and energies, per Fe, are from rougher runs with fewer k-points, on one structure close to the final one. With the two compared states relaxed and with the full k-points, the best other state lies 13.0 meV per Fe higher. The list leaves out further states, from +33 up."]}}